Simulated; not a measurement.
{"formula": "Ni(N2H5)2(SO4)2", "space_group": "P-1", "property": "band gap and magnetic moments under pressure", "method": {"name": "r²SCAN+U+rVV10 (U = 2.4 eV on Ni), from cells of slightly less and more volume with the shape and atoms relaxed, at 0 K", "program": "dft", "known_error": "In our tests of r²SCAN on nine mostly stiff crystals without moments, the gap's dE/d ln V was on average 1.0 eV from the measured one and its dE/dP 7 meV per GPa, though a soft crystal's error per GPa can be many times that, and those tests say nothing of a magnet's slopes."}, "notes": ["Its molecules, chains or layers are only weakly bound to one another, so the modulus, and any slope per GPa, is rough.", "The remaining notes are on the crystal's structure and ground state.", "In our tests on oxides of divalent Mn or Ni, the gap in r²SCAN with a U was mostly too narrow, by up to 1.8 eV.", "r²SCAN+U+rVV10 can choose the wrong magnetic order, or give one to a crystal that really has none."], "caution": "Some of these results are doubtful; see the notes after them.", "structure": {"cell": {"a": 5.234, "b": 5.774, "c": 7.217, "alpha": 89.65, "beta": 105.53, "gamma": 99.59}, "sites": [["Ni", "1a", 0, 0, 0], ["N", "2i", 0.0721, 0.8394, 0.2624], ["N", "2i", 0.2286, 0.6535, 0.2815], ["H", "2i", 0.1093, 0.2366, 0.7182], ["H", "2i", 0.1668, 0.951, 0.3788], ["H", "2i", 0.1166, 0.5112, 0.1932], ["H", "2i", 0.2766, 0.6019, 0.4238], ["H", "2i", 0.402, 0.7144, 0.2437], ["S", "2i", 0.3667, 0.7608, 0.7884], ["O", "2i", 0.1487, 0.7374, 0.8903], ["O", "2i", 0.3143, 0.5457, 0.6632], ["O", "2i", 0.359, 0.97, 0.6713], ["O", "2i", 0.3709, 0.226, 0.0658]], "relaxed_in": "r²SCAN+U+rVV10 (U = 2.4 eV on Ni)", "starting_structure": "a measured one from the Crystallography Open Database"}, "values": {"gap_slope_with_pressure_meV_per_GPa": -16.1, "gap_slope_with_log_volume_eV": 0.8, "least_direct_gap_slope_with_log_volume_eV": 0.69, "log_moment_slope_with_log_volume": 0.0, "hydrostatic_bulk_modulus_GPa": 49.5}, "ground_state": {"method": "r²SCAN+U+rVV10", "program": "dft", "energy_above_hull_meV_per_atom": 85, "band_gap_eV": 4.22, "magnetic_order": "antiferromagnetic"}, "notes_on_the_results": {"notes": ["With 2% less and more volume (steps of 0.02 in ln V), and the shape and atoms relaxed, in the same magnetic order, the pressure changes by +1.02 and −0.96 GPa, which is a bulk modulus of 49.5 GPa. Each 1% of volume changes a by 0.09%, b by 0.64% and c by 0.29%, and the angles too.", "The r²SCAN+U+rVV10 gap changes by −18 meV when squeezed and by +14 meV when stretched, so dE/d ln V is 0.80 eV and dE/dP is −16.1 meV per GPa.", "The least direct gap changes by −17 meV when squeezed and by +11 meV when stretched, so its dE/d ln V is 0.69 eV and its dE/dP is −14.0 meV per GPa.", "The integral of the spin density's size, which is 0.08 μB per atom, changes by 0.00% when squeezed and by 0.00% when stretched, so d ln m/d ln V is 0.00.", "A slope of under 1 eV in the volume is within the method's error, so even its sign is unsure."]}, "run_times": {"this_property": ["r²SCAN+U+rVV10 relaxation in a fixed cell, 11 runs (50 atoms, 120 k-points, spin-polarised): from 46 s (4 steps) to 2.9 min (8 steps) on 16 vCPUs (AMD EPYC), summing to 18 min.", "r²SCAN+U+rVV10 single point with band energies, 3 runs (50 atoms, 120 k-points, bands at 53 k-points, spin-polarised): 47 to 71 s each on 16 vCPUs (AMD EPYC), summing to 2.9 min.", "Together these used 5.5 vCPU-hours."]}}